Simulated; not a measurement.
{"formula": "BeVF4", "space_group": "Cmcm", "property": "relaxed structure and formation energy", "method": {"name": "r²SCAN+U (U = 1 eV on V)", "program": "dft", "known_error": "On oxides and halides with a U in our tests, it missed measured formation enthalpies by 0.03 eV per atom and volumes by 1% on average. Its competing phases and elements may have used any of our builds. Put on one zero, their energies agreed within 0.13 meV per atom in nine of ten, but about one magnetic run in fifty ended in another state."}, "notes": ["A learned potential took the relaxation's first steps, and DFT finished it. No distortion of lower symmetry was looked for, except any that an order of spins or orbitals brings, so the crystal may be unstable against one.", "The hull is built from a list of measured and predicted phases of these elements, in the same method. Most of those were relaxed by a learned potential and then loosely by DFT, which in a few left the potential's cell as it was.", "The energies of the metals with a U, and of O₂, F₂ and Cl₂, each have a shift that is fitted to measured formation enthalpies.", "In our tests on fluorides of Cr and Co, the method favoured the metal's higher valence by about 0.2 eV per metal atom, which bears on the energy above the hull.", "A label such as F1 counts that element's sites, in the structure's order.", "The formation energy is relative to hcp Be, V's fitted energy and F₂'s fitted energy.", "Our list of phases has no other structure of this formula, so none was compared.", "Its gap is called direct or indirect in the zone of the magnetic cell, which is twice as large as the crystal's primitive cell and folds its bands.", "In our tests on five chlorides and bromides, the gap in r²SCAN with a U was up to 1.5 eV too narrow. We have tested no fluoride, whose gap may be several eV too narrow.", "r²SCAN+U can choose the wrong magnetic order, or give one to a crystal that really has none."], "structure": {"cell": {"a": 5.348, "b": 7.901, "c": 6.491}, "sites": [["Be", "4c", 0, 0.3586, 0.25], ["V", "4a", 0, 0, 0], ["F", "8f", 0, 0.2554, 0.0534], ["F", "8g", 0.2443, 0.4737, 0.25]], "relaxed_in": "r²SCAN+U (U = 1 eV on V)", "before_relaxation": {"source": "a calculated one from the Alexandria database", "space_group": "Cmcm", "cell": {"a": 5.37, "b": 8.098, "c": 6.726}, "sites": [["Be", "4c", 0, 0.3544, 0.25], ["V", "4a", 0, 0, 0], ["F", "8f", 0, 0.2525, 0.0591], ["F", "8g", 0.2456, 0.4688, 0.25]]}}, "values": {"formation_energy_eV_per_atom": -3.224, "energy_above_hull_meV_per_atom": 33, "band_gap_eV": 3.57, "gap_is_direct": true, "least_direct_gap_eV": 3.57, "density_g_per_cm3": 3.29, "volume_Å3_per_atom": 11.43, "magnetic_order": "antiferromagnetic", "kind_of_order_is_decided_in_this_method": true, "net_moment_μB_per_formula_unit": 0.0, "dimensions_of_bonding": 3, "is_polar": false, "nearest_neighbours_Å": {"Be–F": 1.51, "V–F": 2.05}, "neighbours": {"Be": "4 F (2 at 1.51 and 2 at 1.59 Å) [BeF₄ tetrahedron, angles 108 to 115°]", "V": "6 F (2 at 2.05 and 4 at 2.13 Å) [VF₆ octahedron, angles 80 to 100°]", "F1": "1 Be at 1.51 Å and 1 V at 2.05 Å", "F2": "1 Be at 1.59 Å and 2 V at 2.13 Å"}, "shortest_distances_of_other_pairs_Å": {"V–V": 3.25, "Be–V": 3.27, "Be–Be": 3.94}, "lowest_mixture_of_other_formulas": [{"formula": "BeF2", "space_group": "P3_121", "share_of_atoms": 0.5, "formation_energy_eV_per_atom": -3.517, "structure_is_from": "the Materials Project"}, {"formula": "VF2", "space_group": "P4_2/mnm", "share_of_atoms": 0.5, "formation_energy_eV_per_atom": -2.998, "structure_is_from": "the Materials Project"}], "energy_above_that_mixture_meV_per_atom": 33}, "notes_on_the_results": {"notes": ["Through its 4 F, Be shares corners with 6 V. Through its 6 F, V shares edges with 2 V, and corners with 6 Be.", "Occupations of the d shells' natural orbitals, out of 1 for each spin, with U = 1 eV on V: V, majority 1.00 × 2, 0.99, 0.11, 0.09 and minority 0.10, 0.08, 0.03 × 3."]}, "run_times": {"relaxation_and_ground_state": ["The learned potential PET-OMat, first guess at the structure, which DFT may not use (12 atoms): 9 s on 4 vCPUs (Intel Xeon).", "r²SCAN+U single point, 13 runs: from 9 s (12 atoms, 60 k-points, spin-polarised, light settings) to 31 s (12 atoms, 288 k-points, spin-polarised) on 4 vCPUs (Intel Xeon), summing to 4.0 min.", "r²SCAN+U single point, 5 runs (spin-polarised): from 5 s (24 atoms, 54 k-points, light settings) to 18 s (24 atoms, 64 k-points, light settings) on 16 vCPUs, summing to 56 s.", "r²SCAN+U relaxation (12 atoms, 60 k-points, spin-polarised, 7 steps): 32 s on 4 vCPUs (Intel Xeon).", "r²SCAN+U relaxation (24 atoms, 144 k-points, spin-polarised, 6 steps): 33 s on 16 vCPUs (Intel Xeon).", "r²SCAN+U single point with band energies, 2 runs (24 atoms, 144 k-points, spin-polarised): 6 s (bands at 4 k-points) and 27 s (bands at 72 k-points) on 16 vCPUs.", "Together these used 51 vCPU-minutes."]}}